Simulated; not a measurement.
{"formula": "Co3GaAl3", "space_group": "R-3m", "property": "phonon-limited electrical resistivity", "method": {"name": "An attempt at harmonic phonons and their coupling to each spin's electrons by linear response in PBEsol, without spin–orbit coupling, and then at the Boltzmann equation with the spins held as they came out, whose result our own script scales to the converged plasma energies", "program": "dft"}, "notes": ["Ga and Al are ordered here on sites with like surroundings, over which a real sample may mix them at random. The resistivity is the ordered model's. Scattering by disorder is left out, and can far outweigh the phonons', so the disordered alloy's may be many times higher.", "Magnons and disorder of the spins are left out. They add to the resistivity and mix the two spins' currents, the more so the nearer the ordering temperature is, which isn't calculated here.", "These numbers are for spins that are held in order, which can itself make directions differ. If the real crystal orders only below 300 K, or not at all, then at 300 K its current isn't polarised, and any disordered moments may scatter more than the phonons do.", "It's in PBEsol since we don't run r²SCAN's linear response on magnets.", "The remaining notes are on the crystal's structure and ground state.", "r²SCAN puts the magnetic metals Cr, Fe and Co too low in energy beside many of their compounds, so one that has been made can seem unstable, most of all where that element is among its competing phases.", "r²SCAN can give a metal moments that are too large, or that the real one lacks, and can choose the wrong order."], "caution": "Some of these results are doubtful; see the notes after them.", "structure": {"cell": {"a": 7.969, "c": 4.896}, "sites": [["Co", "9d", 0.5, 0, 0.5], ["Ga", "3a", 0, 0, 0], ["Al", "9e", 0.5, 0, 0]], "relaxed_in": "r²SCAN", "starting_structure": "a calculated one from the Alexandria database"}, "values": {"resistivity_300K_microohm_cm": null}, "ground_state": {"method": "r²SCAN", "program": "dft", "energy_above_hull_meV_per_atom": 111, "magnetic_order": "antiferromagnetic", "kind_of_order_is_decided_in_this_method": false}, "notes_on_the_results": {"notes": ["No value is given. PBEsol loses or turns 62% of its moments, so the response would be of another state than the ground state's. Either state may be the real one.", "Its moments change by 33% with the smearing and k-points of the linear response, so they are too fragile for it. The run's numbers follow all the same. They may be far off.", "The DFT code relaxed the crystal again in PBEsol, starting from the ground state's magnetic order, where its volume is 0.9% smaller. The moments within its atoms' spheres are 62% below the ground state's. Linear response gave its harmonic phonons and their coupling to each spin's electrons, on a mesh that stands for a supercell 11 Å wide.", "With the spins held as they came out, the Boltzmann equation gives a perfect crystal 32.1 μΩ cm from phonons at 300 K, as the inverse of its mean conductivity. Its principal values are 30.3, 31.3 and 35.0. The mean free path, weighted by the current, is 6.42 nm.", "Carriers, in PBEsol: those of each spin have a plasma energy of 2.29 eV and 0.36 states per eV per atom, with λ = 0.31 and λ_tr = 0.33. λ_tr counts each collision by how much it turns the current.", "The two spins conduct alike along every direction, so the current isn't polarised.", "By Drude's formula, the resistivity is scaled from the plasma energies on the Fermi surface's mesh to the converged ones. On half as many points along each axis of that mesh, it differs by up to 7%. For any spin that carries much of the current, the full mesh's density of states is within 3% of the converged one. The phonons' own mesh wasn't refined. At q = (0, 0.5, 0.25) and q = (0.5, 0, 0.5) in the reciprocal axes of the cell that is given, where a distortion would double the magnetic cell, the phonons are merely interpolated, so an instability there could be missed.", "The remaining notes are on the crystal's structure and ground state.", "The magnetic order is undecided, since the lowest states are too close to rank with confidence.", "In its magnetic order, a distortion strains the crystal by up to 1.2%, which is averaged out in the structure that is given."], "on_the_method": {"known_error": "It leaves out magnons and disorder of the spins, and in our tests it gave 0.24 to 0.79 times the measured resistivities of seven magnets that are ordered at 300 K, and Fe's current a polarisation of 21%, against 77% measured in a film (arXiv:2412.20531). Those runs had passed the checks that this one failed."}}, "run_times": {"this_property": ["PBEsol single point (14 atoms, 48 k-points, spin-polarised): 8 s on 4 vCPUs (AMD EPYC).", "PBEsol relaxation, 2 runs (14 atoms, spin-polarised): 11 s (200 k-points, 6 steps) and 13 s (500 k-points, 4 steps) on 16 vCPUs (AMD EPYC).", "PBEsol DFPT electron–phonon coupling with its ground state and Boltzmann resistivity (14 atoms, 216 k-points, 8-point q-mesh, 4,096-point fine k- and q-mesh, spin-polarised): 45 min on 60 vCPUs (AMD EPYC).", "Together these used 45 vCPU-hours."]}}